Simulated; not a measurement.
{"formula": "Cu5O2(AsO4)2", "space_group": "P-1", "property": "magnetic ground state among collinear orders", "method": {"name": "r²SCAN", "program": "dft", "known_error": "On insulators without a U in our tests, it told rightly whether a magnet has a net moment or is an antiferromagnet in 124 of 135, missed measured ordered moments by 0.4 μB on average, and gave an order to 9 of 22 that really have none."}, "notes": ["The moments are spins alone, and a site's is that within a sphere whose radius is about 0.4 of its atom's shortest bond.", "A label such as Cu1 counts that element's sites, in the structure's order."], "caution": "Some of these results are doubtful; see the notes after them.", "values": {"magnetic_order": "antiferromagnetic", "kind_of_order_is_decided_in_this_method": true, "net_moment_μB_per_formula_unit": 0.0, "site_moments_μB": {"Cu1": [0.59, -0.59], "Cu2": [0.64, -0.64], "Cu3": [0.65, -0.65], "O1": [0.19, -0.19], "O2": [0.09, -0.09]}, "list_of_orders": [{"order": "spins opposed in none of the Cu1–Cu2 pairs at 2.81 Å, none of the Cu3–Cu3 pairs at 2.99 Å, all at 3.04 Å and none of the Cu2–Cu2 pairs at 3.22 Å", "energy_meV_per_magnetic_atom": -8.6}, {"order": "the ground state's order (spins opposed in all of the Cu1–Cu2 pairs at 2.81 Å, none of the Cu3–Cu3 pairs at 2.99 Å, all at 3.04 Å and all of the Cu2–Cu2 pairs at 3.22 Å)", "energy_meV_per_magnetic_atom": -8.0}, {"order": "spins opposed in all of the Cu1–Cu2 pairs at 2.81 Å, none of the Cu3–Cu3 pairs at 2.99 Å, all at 3.04 Å and none of the Cu2–Cu2 pairs at 3.22 Å", "energy_meV_per_magnetic_atom": -7.4}, {"order": "parallel spins", "energy_meV_per_magnetic_atom": 0}]}, "structure": {"cell": {"a": 5.132, "b": 6.238, "c": 6.3, "alpha": 100.49, "beta": 96.1, "gamma": 95.13}, "sites": [["Cu", "1a", 0, 0, 0], ["Cu", "2i", 0.1397, 0.6632, 0.2207], ["Cu", "2i", 0.2584, 0.1238, 0.5561], ["As", "2i", 0.4087, 0.6635, 0.7715], ["O", "2i", 0.0174, 0.9424, 0.2849], ["O", "2i", 0.1961, 0.436, 0.6654], ["O", "2i", 0.2839, 0.3903, 0.1509], ["O", "2i", 0.2924, 0.8079, 0.9911], ["O", "2i", 0.4213, 0.8163, 0.5721]], "relaxed_in": "r²SCAN", "starting_structure": "a calculated one from the Materials Project"}, "ground_state": {"method": "r²SCAN", "program": "dft", "energy_above_hull_meV_per_atom": 14}, "notes_on_the_results": {"notes": ["By their coarse meshes of k-points, the list's energies can be several meV off.", "Spins are opposed in all of the Cu1–Cu2 pairs at 2.82 Å and in none of the Cu2–Cu3 pairs at 2.89 Å.", "This is the lowest state found from 39 collinear starts. The list's distances and energies, per Cu, are from rougher runs with fewer k-points, on the structure relaxed from parallel spins. With the two compared states relaxed and with the full k-points, this state lies 12.9 meV per Cu below parallel spins. The order that is lowest in the list has no final run to set against this one, so the pattern of the opposed spins is in doubt. The list leaves out further states, from −6.9 up.", "Without a U, the gap in r²SCAN of a compound with moments on an open d shell can be several times too narrow."]}}